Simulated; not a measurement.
{"formula": "CdSc2S4", "space_group": "Fd-3m", "property": "relaxed structure and ground state", "method": {"name": "PBE0", "program": "dft", "in_general": "The crystal is relaxed with density functional theory in a plane-wave PAW code, using PBE0, a hybrid functional with a quarter of exact exchange, with spin. DFT starts from a learned potential's guess (PET-MAD or PET-OMat) where that lies near the starting structure, and from the starting structure too where the guess goes far. A few collinear magnetic orders are tried wherever a moment survives, and the relaxation keeps the starting symmetry unless such an order lowers it. All this is at 0 K, for perfectly ordered crystals, without zero-point energy, spin–orbit coupling, a Hubbard U or long-range dispersion forces. Here r²SCAN relaxes each crystal first and searches its magnetic orders. PBE0 then relaxes it again on a coarser k-mesh, and its energy is corrected to the usual mesh by the change that r²SCAN shows between the two. In HSE06, where we tested it, that leaves an error of about 2 meV per atom in an insulator, and up to 20 in a metal. Where both functionals give a crystal no moments and a gap of over 0.15 eV, and r²SCAN shows that the coarser mesh displaces its structure, that is corrected in the same way.", "caveats": ["PBE0 is meant for wide gaps. In our tests, those that it put under 5 eV were 0.5 eV too wide on average, though ZnO's and AgCl's were a little too narrow."]}, "structure": {"origin_choice": 2, "cell": {"a": 10.77}, "sites": [["Cd", "8a", 0.125, 0.125, 0.125], ["Sc", "16d", 0.5, 0.5, 0.5], ["S", "32e", 0.2605, 0.2605, 0.2605]], "relaxed_in": "PBE0", "starting_structure": "a calculated one from the Materials Project", "before_relaxation": {"space_group": "Fd-3m", "origin_choice": 2, "cell": {"a": 10.79}, "sites": [["Cd", "8a", 0.125, 0.125, 0.125], ["Sc", "16d", 0.5, 0.5, 0.5], ["S", "32e", 0.2603, 0.2603, 0.2603]]}}, "values": {"volume_Å3_per_atom": 22.31, "density_g_per_cm3": 3.52, "formation_energy_eV_per_atom": -1.791, "band_gap_eV": 2.65, "least_direct_gap_eV": 2.65, "magnetic_order": "none"}, "notes_on_the_results": {"notes": ["Relaxed CdSc₂S₄: space group Fd-3m, 14 atoms in the primitive cell, 22.31 Å³ per atom, 3.52 g/cm³", "Neighbours: Cd has 4 S at 2.53 Å [CdS₄ tetrahedron]. Sc has 6 S at 2.58 Å [ScS₆ octahedron, angles 85 to 95°]. S has 1 Cd at 2.53 Å and 3 Sc at 2.58 Å. The shortest Sc–Sc distance is 3.81 Å.", "Formation energy: −1.791 eV per atom, from hcp Cd (space group P6_3/mmc), hcp Sc (space group P6_3/mmc, ferromagnetic in the lowest state that our search found in PBE0, unlike the real metal) and orthorhombic S₈ (space group Fddd).", "Magnetism: no moments.", "r²SCAN had relaxed the crystal to 22.33 Å³ per atom.", "Band gap (PBE0): 2.65 eV, direct, at Γ. On this structure r²SCAN's gap is 1.36 eV, and direct. PBE0 is meant for wide gaps. In our tests, those that it put under 5 eV were 0.5 eV too wide on average, though ZnO's and AgCl's were a little too narrow."]}, "run_times": {"this_calculation": ["r²SCAN single point, 4 runs (14 atoms): from 8 s (128 k-points) to 9 s (5×5×5 k-mesh) on 4 vCPUs (AMD EPYC), summing to 34 s.", "r²SCAN relaxation (14 atoms, 3×3×3 k-mesh, 3 steps): 8 s on 4 vCPUs (AMD EPYC).", "PBE0 relaxation (14 atoms, 16 k-points, 3 steps): 28 s on 16 vCPUs (Intel Xeon).", "r²SCAN single point with band energies, 2 runs (14 atoms, 3×3×3 k-mesh): 6 s (bands at 2 k-points) and 17 s (bands at 20 k-points) on 4 vCPUs (AMD EPYC).", "PBE0 single point (14 atoms, 4×4×4 k-mesh): 27 s on 16 vCPUs (Intel Xeon).", "Together these used 19 vCPU-minutes."]}}